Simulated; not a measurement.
{"formula": "Ba2CoIrGa6", "space_group": "R-3m", "property": "plasma frequency and Fermi velocity", "method": {"name": "r²SCAN", "program": "The DFT code and BoltzTraP2 26.3.1", "known_error": "In our tests on 28 metals, its plasma frequencies missed the measured ones by 13% in the median and were mostly too high, most of all in the magnets Fe and FeSn, at 1.7 and 2.6 times the measured."}, "notes": ["BoltzTraP2 interpolated the bands from 781 irreducible k-points. The sums over the Fermi surface are at 300 K, without spin–orbit coupling. The plasma frequency is Drude's, unscreened. All electrons are taken to have one mean free path λ, which isn't calculated. Correlations that make electrons heavier are left out.", "The remaining notes are on the crystal's structure and ground state.", "r²SCAN puts the magnetic metals Cr, Fe and Co too low in energy beside many of their compounds, so one that has been made can seem unstable, most of all where that element is among its competing phases."], "values": {"plasma_frequency_eV": 1.79, "rms_fermi_velocity_1e5_m_per_s": 3.1, "resistivity_times_mean_free_path_1e-16_ohm_m2": 51.3, "lowest_plasma_frequency_eV": 1.51, "highest_plasma_frequency_eV": 1.91, "resistivity_times_mean_free_path_along_best_axis_1e-16_ohm_m2": 44.5, "resistivity_times_mean_free_path_along_worst_axis_1e-16_ohm_m2": 73.9}, "structure": {"cell": {"a": 6.627, "c": 16.863}, "sites": [["Ba", "6c", 0, 0, 0.2782], ["Co", "3a", 0, 0, 0], ["Ir", "3b", 0, 0, 0.5], ["Ga", "18h", 0.1418, 0.8582, 0.1002]], "relaxed_in": "r²SCAN", "starting_structure": "a calculated one from the Alexandria database"}, "ground_state": {"method": "r²SCAN", "program": "dft", "energy_above_hull_meV_per_atom": 25, "magnetic_order": "none"}, "notes_on_the_results": {"notes": ["The plasma frequency is 1.91 eV in the ab plane and 1.51 along c, with a root mean square of 1.79. On their own k-mesh, these sums have 0.27 states per eV and atom at the Fermi level.", "The resistivity times λ is 44.5 × 10⁻¹⁶ Ω m² in the ab plane and 73.9 along c, with a harmonic mean of 51.3."]}, "run_times": {"this_property": ["r²SCAN single point with band energies (10 atoms, 6×6×6 k-mesh, bands at 44 k-points): 21 s on 4 vCPUs (AMD EPYC).", "r²SCAN single point with band energies, 6 runs (10 atoms, 6×6×6 k-mesh): from 10 s (bands at 111 k-points) to 27 s (bands at 320 k-points) on 16 vCPUs (AMD EPYC), summing to 1.9 min.", "BoltzTraP2, band interpolation and Boltzmann transport, 4 runs (10 atoms, 3 bands): from 2 s (44 irreducible k-points) to 4 s (781 irreducible k-points) on 4 vCPUs (AMD EPYC), summing to 10 s.", "Together these used 33 vCPU-minutes."]}}